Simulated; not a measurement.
{"formula": "BaS2", "space_group": "I4/mcm", "property": "orbital make-up of the electronic states", "method": {"name": "r²SCAN+rVV10, with Löwdin's projections of the states", "program": "our DFT code", "known_error": "In our tests on 61 crystals, our DFT code and VASP agreed within 0.05 eV on a centre and 1 point on a share nine times in ten, but another choice of orbitals often changes a share by 10 to 60% of itself, and typically moves a centre by 0.1 eV, or by 0.3 for an early metal's d and 0.7 for a metal's p."}, "notes": ["Our DFT code projects the states on free atoms' orbitals, made orthogonal by Löwdin's method, and our own script averages over energy, so counts and shares are approximate.", "A shell's centre is the mean energy of the middle 80% of its filled states, over all its element's atoms, and its marks are the means around their 10% and 90% points. Its count includes its share of the bonds, so a formally empty shell has one too.", "Energies are from the valence-band top, and states are counted down to −17 eV. A shell may have gaps between its marks, so its centre is a mean and needn't be a level. Weight in a distant band can pull a mark far out, and the centre too.", "The shares of the highest filled and the lowest empty state are means over any states that are degenerate with them. Those within 0.3 eV can differ, since a flatter band nearby can outweigh that state.", "The rest of the states lies in shells that aren't named, such as most elements' outer s, or in no orbital, as between the atoms. Most metals' empty p shells aren't projected on, so their neighbours' counts and shares take in part of that weight.", "The empty d shell of Ba is projected on for the shares, and not for the counts.", "The d shell of Ba is wide enough to take in part of the neighbours' states, so its weight in the filled states can be too high.", "These states are calculated without spin–orbit coupling, which would split Ba 5p.", "The remaining notes are on the crystal's structure and ground state.", "The gap in r²SCAN+rVV10 is typically 20 to 30% too narrow, by our tests."], "structure": {"cell": {"a": 6.332, "c": 8.158}, "sites": [["Ba", "4a", 0, 0, 0.25], ["S", "8h", 0.1179, 0.6179, 0]], "relaxed_in": "r²SCAN+rVV10", "starting_structure": "a calculated one from the Alexandria database"}, "values": {"filled_shells": {"Ba 5p": {"electrons_per_atom": 6.0, "centre_eV": -12.74, "lower_mark_eV": -13.2, "upper_mark_eV": -12.0}, "S 3p": {"electrons_per_atom": 4.8, "centre_eV": -2.86, "lower_mark_eV": -6.3, "upper_mark_eV": -0.8}}, "shares_within_0.3_eV_of_the_valence_band_top_percent": {"S 3p": 91, "Ba 5d": 7, "the rest": 2}, "shares_within_0.3_eV_of_the_conduction_band_bottom_percent": {"Ba 5d": 45, "S 3p": 35, "the rest": 20}, "shares_of_the_highest_filled_state_percent": {"S 3p": 97, "Ba 5d": 1, "the rest": 2}, "shares_of_the_lowest_empty_state_percent": {"Ba 5d": 86, "the rest": 14}}, "ground_state": {"method": "r²SCAN+rVV10", "program": "our DFT code", "energy_above_hull_meV_per_atom": 25, "magnetic_order": "none"}, "notes_on_the_results": {"notes": ["The highest energy at which Ba 5p holds most of the states is −12.41 eV, and the next band begins 1.40 eV above that.", "The remaining notes are on the crystal's structure and ground state.", "Another structure of this formula, a measured one (COD 2106695) in space group C2/c, lies 19 meV per atom below the crystal."]}, "run_times": {"this_property": ["Our DFT code, r²SCAN+rVV10 single point with density of states, 2 runs (6 atoms, 6×6×6 k-mesh, 13×13×13 k-mesh for the density of states): 9 to 10 s each on 16 vCPUs (AMD EPYC).", "Of these, the runs added for the analysis of the shells (methods run: r²SCAN+rVV10) used 2.4 vCPU-minutes.", "Of these, the runs added for the analysis of the band edges (methods run: r²SCAN+rVV10) used 2.7 vCPU-minutes.", "A calculation may also rest on runs that weren't added for it."]}}